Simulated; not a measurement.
{"formula": "Hf3CoPd2Al3", "space_group": "P-62m", "property": "Bader charges", "method": {"name": "r²SCAN, with Bader's analysis of the density", "program": "our DFT code", "known_error": "In our tests on over 100 crystals, our DFT code's and VASP's mean charges of an element differed by 0.01 e in the median, and by about 0.3 e at most, in perchlorates, where our DFT code's match a calculation with all the electrons."}, "notes": ["A Bader charge is not an oxidation state: in a salt it's usually smaller, and in an alloy it also counts how the atoms share the space.", "Our own script averages the atoms' charges, and gives any maximum of the density on a bond between two like atoms of a non-metal or metalloid to those atoms.", "Electrons between the atoms, as in an electride, count as an atom's unless the density has a maximum there.", "The values leave out spin–orbit coupling.", "The remaining notes are on the crystal's structure and ground state.", "r²SCAN puts the magnetic metals Cr, Fe and Co too low in energy beside many of their compounds, so one that has been made can seem unstable, most of all where that element is among its competing phases."], "values": {"mean_charges_e": {"Hf": 1.59, "Co": -3.23, "Pd": -2.52, "Al": 1.16}, "mean_basin_volumes_Å3": {"Hf": 14.2, "Co": 25.0, "Pd": 25.8, "Al": 10.1}}, "structure": {"cell": {"a": 7.089, "c": 3.436}, "sites": [["Hf", "3f", 0.392, 0, 0], ["Co", "1a", 0, 0, 0], ["Pd", "2d", "1/3", "2/3", 0.5], ["Al", "3g", 0.7532, 0, 0.5]], "relaxed_in": "r²SCAN", "starting_structure": "a calculated one from the Open Quantum Materials Database"}, "ground_state": {"method": "r²SCAN", "program": "our DFT code", "energy_above_hull_meV_per_atom": 31, "magnetic_order": "none"}, "run_times": {"this_property": ["Our DFT code, r²SCAN single point with Bader charges (9 atoms, 735 k-points): 55 s on 4 vCPUs (AMD EPYC)."]}}